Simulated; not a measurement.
{"formula": "Zr6RuCu5", "space_group": "Cmmm", "property": "magnetic ground state among collinear orders", "method": {"name": "r²SCAN", "program": "dft", "known_error": "On metals with no moment on V to Ni or in an f shell in our tests, it told rightly whether a magnet has a net moment or is an antiferromagnet in 4 of 7, gave moments to 7 of 18 that have no magnetic order, and made weak magnets' moments several times too large. Its competing phases and elements may have used any of our builds. Put on one zero, their energies agreed within 0.13 meV per atom in nine of ten, but about one magnetic run in fifty ended in another state."}, "notes": ["The moments are spins alone, and a site's is that within a sphere whose radius is about 0.4 of its atom's shortest bond.", "A label such as Zr1 counts that element's sites, in the structure's order."], "caution": "Some of these results are doubtful; see the notes after them.", "structure": {"cell": {"a": 4.607, "b": 13.782, "c": 6.549}, "sites": [["Zr", "4k", 0, 0, 0.2477], ["Zr", "8n", 0, 0.3342, 0.2495], ["Ru", "2b", 0.5, 0, 0], ["Cu", "2c", 0.5, 0, 0.5], ["Cu", "4i", 0, 0.1694, 0], ["Cu", "4j", 0, 0.1633, 0.5]], "relaxed_in": "r²SCAN", "starting_structure": "a calculated one from the Alexandria database"}, "values": {"magnetic_order": "ferrimagnetic", "kind_of_order_is_decided_in_this_method": false, "net_moment_μB_per_formula_unit": 2.3, "magnetisation_T": 0.13, "site_moments_μB": {"Zr1": 0.16, "Zr2": 0.24, "Ru": -0.22, "Cu1": 0.05, "Cu2": 0.05, "Cu3": 0.07}, "spin_polarisation_at_fermi_level_percent": -3, "list_of_orders": [{"order": "the ground state's order (spins opposed in all of the Ru–Zr2 pairs at 2.81 Å and none of the Zr2–Zr2 pairs at 3.27 Å)", "energy_meV_per_magnetic_atom": 0}, {"order": "spins opposed in all of the Ru–Zr2 pairs at 2.81 Å and 1/4 of the Zr2–Zr2 pairs at 3.27 Å (0.2 μB on only 2/3 of the Zr)", "energy_meV_per_magnetic_atom": 1.1}, {"order": "no moments", "energy_meV_per_magnetic_atom": 4.1}]}, "ground_state": {"method": "r²SCAN", "program": "dft", "energy_above_hull_meV_per_atom": 51}, "notes_on_the_results": {"notes": ["By their coarse meshes of k-points, the list's energies can be several meV off.", "The polarisation is averaged over about 0.1 eV, and is negative since it favours the minority spin.", "The magnetic order is undecided, since the lowest states are too close to rank with confidence. One of them has opposed spins and no net moment, and the values are for another. Spins are opposed in all of the Ru–Zr2 pairs at 2.81 Å and in all of the Ru–Zr1 pairs at 2.82 Å. DFT often gives a metal weak moments that the real one lacks, so this one's may not be real.", "This is the lowest state found from 37 collinear starts. The list's distances and energies, per Zr or Ru atom, are from rougher runs with fewer k-points, on the structure relaxed from parallel spins. Some spins of a parallel start turned over by themselves, so there is no relaxed parallel state to compare with."]}}